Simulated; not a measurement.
{"formula": "W3Se4S2", "space_group": "P-6m2", "property": "self-trapping of a carrier as a small polaron", "of": {"carrier": "electron"}, "method": {"name": "r²SCAN+rVV10 supercell at one k-point, searched from several distortions in PBEsol, with the carrier's self-interaction avoided by taking its energy from an orbital of the distorted, neutral cell and its forces from a run with a twentieth of it", "program": "VASP 6.6.1, with our DFT code for the permittivities", "known_error": "In 34 cases in oxides and halides, of which only three were free holes, it agreed with measurement on whether a carrier traps itself."}, "notes": ["A starting distortion around a single atom was calculated for W, and for no other element.", "Only a few of the crystal's bonds and sites were distorted, so a trap elsewhere isn't ruled out.", "The values leave out spin–orbit coupling.", "The remaining notes are on the crystal's structure and ground state.", "With spin–orbit coupling a gap in r²SCAN+rVV10 is usually too narrow, so it needn't be nearer the real one than the gap without."], "caution": "Some of these results are doubtful; see the notes after them.", "values": {"trapping_energy_eV": 0.0}, "structure": {"cell": {"a": 3.253, "c": 20.001}, "sites": [["W", "1a", 0, 0, 0], ["W", "2h", "1/3", "2/3", 0.3197], ["Se", "2g", 0, 0, 0.2356], ["Se", "2g", 0, 0, 0.4038], ["S", "2h", "1/3", "2/3", 0.0768]], "relaxed_in": "r²SCAN+rVV10", "starting_structure": "a calculated one from the Alexandria database"}, "ground_state": {"method": "r²SCAN+rVV10", "program": "our DFT code", "energy_above_hull_meV_per_atom": 21, "magnetic_order": "none"}, "notes_on_the_results": {"notes": ["The perfect crystal gains by a distortion that a defect or a carrier set off in another calculation, so it is probably unstable at 0 K, and these numbers are for the undistorted form.", "The supercell has 81 atoms, and its images lie 9.8 Å apart. In that cell, at one mean-value k-point, away from Γ, VASP relaxed three starting distortions with PBEsol, in which none bound the electron, and then the likeliest of them with r²SCAN+rVV10. In r²SCAN+rVV10, at that k-point, the undistorted cell's lowest empty orbital is 95% on W and 5% on S, counting only what lies within spheres about the atoms, which would miss much of it if it is s-like.", "No self-trapped electron was found. From the likeliest starting structure it spread too far to count as localised in both functionals, even when the forces that it exerts on the atoms were artificially increased. So the trapping energy is given as 0. A large polaron, wider than the cell, isn't ruled out.", "The remaining notes are on the crystal's structure and ground state.", "At its size, the gap in r²SCAN+rVV10 is typically 20 to 40% too narrow, by our tests, and can be under half the real one."]}, "run_times": {"this_property": ["Our DFT code, r²SCAN single point, 2 runs (9 atoms): 12 s (98 k-points) and 19 s (288 k-points) on 4 vCPUs (AMD EPYC).", "Our DFT code, r²SCAN single point with band energies, 3 runs (9 atoms, 200 k-points): from 18 s (bands at 6 k-points) to 24 s (bands at 79 k-points) on 4 vCPUs (AMD EPYC), summing to 65 s.", "Our DFT code, r²SCAN DFPT Γ-point phonons, permittivity and Born charges with their ground state (9 atoms, 200 k-points, further k-points of its own for the field's response): 65 s on 16 vCPUs (Intel Xeon)."]}}